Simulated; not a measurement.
{"material": "Tl", "space_group": "Fm-3m (225)", "method": "Plane-wave PAW DFT in our DFT code, on a perfect, fully ordered crystal, which may really be disordered, or stable only at another pressure or temperature. The main method, r²SCAN, relaxed it at 0 K within its space group, and searched its primitive cell for a lower electronic or magnetic state. Its Fermi surface is in r²SCAN, PBEsol, LAK (the meta-GGA of Lebeda, Aschebrock and Kümmel), HSE06 and r²SCAN with spin–orbit coupling, all from that structure and any moments, with no further search. Spin–orbit coupling is left out unless it's named. The interpolated bands were cut into sheets at a row of energies, for a thermal mean at 295 K, and Chambers's formula was summed over the electrons' semiclassical orbits on them, without magnetic breakdown. Except in any section on phonons, the scattering isn't calculated. Every state is assumed to have either the same mean free path λ or the same relaxation time, whose size then cancels from the weak-field Hall coefficient. In HSE06 the sheets are the program's coarser ones, since the run with the usual ones failed. The Hall tensors for assumed scattering in HSE06, at 295 K, and any bands' parts of them, come instead from further runs, in which our own code summed the weak-field limit of Chambers's formula over the sheets' triangles, with no orbits. Those sheets were cut at the usual accuracy, though in HSE06 without the program's optional refinement.", "definitions": "The Hall tensor R is that of E = (R B) × J, and is negative for electrons. Its mean is a third of its trace. The Hall density is 1/|eR|, from that mean, and counts the carriers only for a single round pocket. ρλ is the resistivity times an equal path, and its mean is that of the mean conductivity. The Hall mobility is the size of the mean R over the mean resistivity, so in an anisotropic metal it mixes directions. It's left out where the anisotropy is extreme, or puts it above the mobility for every choice of axes. The ballistic conductance is per area of the named plane. x lies along a, y in the plane of a and b, and z at right angles to both.", "tests": "Our tests, as shares of a Hall tensor's largest component (or of 0.5e-10 m³/C, if that is more), for assumed scattering: in the main method, finer meshes and sheets moved about 4,000 metals' tensors at 0 K by a median 0.3%, about one in 100 by over 10%, and the worst by 56%. Our own sum over the triangles stands in for the orbits where the usual sheets failed, where ρλ differs over tenfold between directions, or where the tensors at 0 and 295 K lie very far apart. In PBEsol, VASP with BoltzTraP2 repeated 131 cells of up to 8 atoms within a median 2.5% for equal paths and 5% for equal times, though a tenth were over about 20% off, and the worst 73%. The finer settings moved the mean transverse magnetoresistance at 100 T nm by a median 0.3% of itself and up to 20%, where it's over 0.001%. HSE06's k-mesh is twice as coarse as the others', and neither it nor the phonons' meshes were tested.", "lab_check": "Our Hall coefficients missed their lab check, which was fixed beforehand for equal paths. In 16 nonmagnetic elements at room temperature, the main method's differed from the measured ones by a median 59%, and had the wrong sign in 5 of the 14 that aren't near zero. For equal times they differed by 41%, with one of those signs wrong and another value near zero, and with the phonons' own scattering by 24% (in 15), with none wrong. Most of the measurements were taken at second hand, and one doubtful one was left out.", "series": ["Elemental metals: Hall coefficients"], "doubts": ["Some of these results are doubtful; see the notes after them."], "with_the_phonons'_scattering": {"method": "The linearised Boltzmann equation was solved at 295 K, at each functional's own 0 K lattice and without spin–orbit coupling, with harmonic phonons and their couplings from density-functional perturbation theory. It leaves out thermal expansion, anharmonicity, defects and all other scattering. The mean free path is ρλ over the resistivity, averaged over three axes.", "doubts": ["Some of these results are doubtful; see the notes after them."], "by_method": {"PBEsol": {"Hall_coefficient_1e-10_m3_C": 0.069, "resistivity_uohm_cm": 21.0, "mean_free_path_nm": 3.76, "Hall_mobility_cm2_V_s": 0.33, "cell_lengths_A": [4.839, 4.839, 4.839]}}, "no_result": {"r²SCAN": "Its harmonic phonons have imaginary modes, of up to 0.78i meV, beside which the scattering has no converged value.", "RPBE": "Its harmonic phonons have imaginary modes, of up to 1.3i meV, beside which the scattering has no converged value."}, "the_resistivity's_lab_check": "This method passed its lab check on elemental metals. At room temperature the main method differed from the measured phonon-limited resistivities of 7 nonmagnetic cubic metals by 8% on average (6 too low), and gave no value for one hexagonal one. In the one magnet, whose scattering by spins it leaves out, it was 55% too low. It differed from less certain values for Ru by 13% on average (all too low).", "notes_on_the_results": {"doubts": ["In PBEsol the program puts the Hall tensor's numerical error at over 5%.", "In PBEsol the program warned that its phonons hadn't converged with their meshes."]}}, "Hall_coefficient_at_295_K_for_assumed_scattering_1e-10_m3_C": {"r²SCAN": {"equal_mean_free_paths": 0.92, "equal_relaxation_times": 0.086}, "PBEsol": {"equal_mean_free_paths": 0.936, "equal_relaxation_times": 0.098}, "LAK": {"equal_mean_free_paths": 0.804, "equal_relaxation_times": 0.036}, "HSE06": {"equal_mean_free_paths": 1.01, "equal_relaxation_times": 0.122}, "r²SCAN with spin–orbit coupling": {"equal_mean_free_paths": 1.58, "equal_relaxation_times": -0.2}}, "its_mean_for_equal_paths": {"sign": "All 5 methods with a value have it positive, though they share that assumption.", "range_across_methods_1e-10_m3_C": 0.776, "as_percent_of_their_mean_size": 74.0, "equal_times_give_the_opposite_sign_in": ["r²SCAN with spin–orbit coupling"]}, "from_that_mean": {"r²SCAN": {"sign": "as of holes", "Hall_density_1e22_per_cm3": 6.78, "Hall_density_per_atom": 2.02, "Hall_mobility_for_each_nm_of_path_cm2_V_s": 1.14}, "PBEsol": {"sign": "as of holes", "Hall_density_1e22_per_cm3": 6.67, "Hall_density_per_atom": 1.99, "Hall_mobility_for_each_nm_of_path_cm2_V_s": 1.16}, "LAK": {"sign": "as of holes", "Hall_density_1e22_per_cm3": 7.76, "Hall_density_per_atom": 2.31, "Hall_mobility_for_each_nm_of_path_cm2_V_s": 1.0}, "HSE06": {"sign": "as of holes", "Hall_density_1e22_per_cm3": 6.17, "Hall_density_per_atom": 1.84, "Hall_mobility_for_each_nm_of_path_cm2_V_s": 1.24}}, "by_band_in_r²SCAN_for_equal_paths": {"about": "The bands near the Fermi level, upwards in energy, but for those with next to no part. Two that a screw axis sticks together on a face of the zone count as one.", "bands": [{"percent_of_the_conductivity": 100.0, "part_of_the_mean_Hall_coefficient_1e-10_m3_C": 0.921}]}, "magnetoresistance": {"about": "The rise of the resistivity in a field, in % and to no finer than 0.001, for equal paths. It depends only on the field times the path. A mean is over fields and currents along x, y and z. These values have no lab check.", "transverse_mean": {"r²SCAN": {"100 T nm": 0.56, "1000 T nm": 17.0}, "PBEsol": {"100 T nm": 0.61, "1000 T nm": 18.0}, "LAK": {"100 T nm": 0.5, "1000 T nm": 17.0}, "HSE06": {"100 T nm": 0.67, "1000 T nm": 18.0}, "r²SCAN with spin–orbit coupling": {"100 T nm": 0.69, "1000 T nm": 16.0}}, "longitudinal_mean": {"r²SCAN": {"100 T nm": 0.34, "1000 T nm": 8.2}, "PBEsol": {"100 T nm": 0.35, "1000 T nm": 8.2}, "LAK": {"100 T nm": 0.35, "1000 T nm": 8.7}, "HSE06": {"100 T nm": 0.35, "1000 T nm": 7.8}, "r²SCAN with spin–orbit coupling": {"100 T nm": 0.23, "1000 T nm": 5.5}}}, "Fermi_surface": {"r²SCAN": {"rho_lambda_1e-16_ohm_m2": 8.11, "mean_speed_1e5_m_s": 13.3, "ballistic_conductance_1e15_S_m2": {"(001)": 0.926, "(110)": 0.896, "(111)": 0.95}}, "PBEsol": {"rho_lambda_1e-16_ohm_m2": 8.08, "mean_speed_1e5_m_s": 12.8, "ballistic_conductance_1e15_S_m2": {"(001)": 0.929, "(110)": 0.898, "(111)": 0.952}}, "LAK": {"rho_lambda_1e-16_ohm_m2": 8.01, "mean_speed_1e5_m_s": 12.8, "ballistic_conductance_1e15_S_m2": {"(001)": 0.934, "(110)": 0.907, "(111)": 0.963}}, "HSE06": {"rho_lambda_1e-16_ohm_m2": 8.14, "mean_speed_1e5_m_s": 14.6, "ballistic_conductance_1e15_S_m2": {"(001)": 0.925, "(110)": 0.893, "(111)": 0.945}}, "r²SCAN with spin–orbit coupling": {"rho_lambda_1e-16_ohm_m2": 9.1, "mean_speed_1e5_m_s": 12.6, "ballistic_conductance_1e15_S_m2": {"(001)": 0.849, "(110)": 0.792, "(111)": 0.833}}}, "at_0_K": {"Hall_coefficient_1e-10_m3_C": {"r²SCAN": {"equal_mean_free_paths": 0.898, "equal_relaxation_times": 0.078}}, "largest_change_of_a_component_with_finer_meshes_and_sheets_in_r²SCAN": {"equal_mean_free_paths": {"1e-10_m3_C": 0.001, "percent_of_the_largest_component": 0.1}, "equal_relaxation_times": {"1e-10_m3_C": 0.001, "percent_of_the_largest_component": 1.4}}}, "copper_calculated_likewise": {"Hall_coefficient_at_295_K_1e-10_m3_C": {"with_the_phonons'_scattering": {"r²SCAN": -0.399, "PBEsol": -0.389, "RPBE": -0.477}, "equal_mean_free_paths": {"r²SCAN": -0.357, "PBEsol": -0.358, "LAK": -0.35, "HSE06": -0.375}, "equal_relaxation_times": {"r²SCAN": -0.452, "PBEsol": -0.453, "LAK": -0.444, "HSE06": -0.472}}, "transverse_magnetoresistance_at_100_T_nm_percent": {"r²SCAN": 0.027, "PBEsol": 0.027, "LAK": 0.027, "HSE06": 0.028}}, "structure_in_r²SCAN": {"conventional_cell": {"lengths_A": [4.9219, 4.9219, 4.9219], "angles_deg": [90.0, 90.0, 90.0]}, "primitive_vectors_A": [[0.0, 2.461, 2.461], [2.461, 0.0, 2.461], [2.461, 2.461, 0.0]], "fractional_sites": [["Tl", 0.0, 0.0, 0.0]]}, "notes_on_the_results": {"doubts": ["Its lattice has imaginary harmonic phonons at 295 K in r²SCAN and RPBE, of up to 1.3i meV. Whether the real crystal keeps this structure wasn't calculated. In r²SCAN and RPBE the program warned that its phonons hadn't converged with their meshes."]}, "run_times": ["r²SCAN relaxation of the crystal, with a search for lower electronic states, in our DFT code (1 atoms): 8 s on 32 vCPUs (AMD EPYC).", "r²SCAN Fermi sheets at 295 K, with their orbits in a magnetic field, in our DFT code (1 atoms): 190 s on 16 vCPUs (Intel Xeon).", "r²SCAN Fermi sheets at 0 K, with their orbits in a magnetic field, in our DFT code, 2 runs (1 atoms): 9 to 33 s each on 16 vCPUs (AMD EPYC, AMD EPYC 9755).", "PBEsol Fermi sheets at 295 K, with their orbits in a magnetic field, in our DFT code (1 atoms): 249 s on 16 vCPUs (Intel Xeon).", "LAK Fermi sheets at 295 K, with their orbits in a magnetic field, in our DFT code (1 atoms): 97 s on 16 vCPUs (AMD EPYC).", "HSE06 Fermi sheets at 295 K, with their orbits in a magnetic field, in our DFT code, in which at least one calculation stopped for want of memory: 60 s on 16 vCPUs (Intel Xeon).", "HSE06 Fermi sheets at 295 K, with their orbits in a magnetic field, in our DFT code (1 atoms): 25 s on 16 vCPUs (AMD EPYC 9755).", "r²SCAN with spin–orbit coupling Fermi sheets at 295 K, with their orbits in a magnetic field, in our DFT code (1 atoms): 81 s on 16 vCPUs (Intel Xeon).", "r²SCAN phonons and their Hall coefficient, in our DFT code (1 atoms): 144 s on 32 vCPUs (AMD EPYC).", "PBEsol relaxation of the crystal, with a search for lower electronic states, in our DFT code (1 atoms): 26 s on 32 vCPUs (Intel Xeon).", "PBEsol phonons and their Hall coefficient, in our DFT code (1 atoms): 146 s on 32 vCPUs (AMD EPYC).", "RPBE relaxation of the crystal, with a search for lower electronic states, in our DFT code (1 atoms): 9 s on 32 vCPUs (AMD EPYC).", "RPBE phonons and their Hall coefficient, in our DFT code (1 atoms): 142 s on 32 vCPUs (Intel Xeon).", "HSE06 Fermi sheets at 295 K, for the sum over their triangles, in our DFT code (1 atoms): 65 s on 16 vCPUs (Intel Xeon)."]}